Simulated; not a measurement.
{"formula": "Mg2B2O5", "space_group": "P-1", "property": "Bader charges", "method": {"name": "r²SCAN, with Bader's analysis of the density", "program": "our DFT code", "known_error": "In our tests on over 100 crystals, our DFT code's and VASP's mean charges of an element differed by 0.01 e in the median, and by about 0.3 e at most, in perchlorates, where our DFT code's match a calculation with all the electrons."}, "notes": ["A Bader charge is not an oxidation state: in a salt it's usually smaller, and in an alloy it also counts how the atoms share the space.", "Our own script averages the atoms' charges, and gives any maximum of the density on a bond between two like atoms of a non-metal or metalloid to those atoms.", "The remaining notes are on the crystal's structure and ground state.", "The gap in r²SCAN is typically 20 to 30% too narrow, by our tests."], "structure": {"cell": {"a": 3.111, "b": 6.161, "c": 9.203, "alpha": 104.43, "beta": 90.28, "gamma": 92.09}, "sites": [["Mg", "2i", 0.2314, 0.2098, 0.3543], ["Mg", "2i", 0.2655, 0.6271, 0.8973], ["B", "2i", 0.1642, 0.1205, 0.8308], ["B", "2i", 0.1996, 0.6817, 0.3569], ["O", "2i", 0.0631, 0.8618, 0.3001], ["O", "2i", 0.2356, 0.3042, 0.9466], ["O", "2i", 0.2419, 0.4776, 0.2583], ["O", "2i", 0.2706, 0.7248, 0.5053], ["O", "2i", 0.277, 0.9069, 0.8197]], "relaxed_in": "r²SCAN", "starting_structure": "a measured one from the Crystallography Open Database"}, "values": {"mean_charges_e": {"Mg": 1.77, "B": 2.42, "O": -1.68}, "mean_basin_volumes_Å3": {"Mg": 4.7, "B": 1.5, "O": 14.6}}, "ground_state": {"method": "r²SCAN", "program": "our DFT code", "energy_above_hull_meV_per_atom": 0, "magnetic_order": "none"}, "run_times": {"this_property": ["Our DFT code, r²SCAN single point with Bader charges (18 atoms, 240 k-points): 7 s on 16 vCPUs (AMD EPYC)."]}}